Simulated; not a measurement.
{"formula": "K2GdF6", "space_group": "P-62m", "property": "band gap", "method": {"name": "HSE06, without phonons or spin–orbit coupling", "program": "dft", "known_error": "In our tests on 27 semiconductors to which it gave under 1 eV, HSE06 missed the measured gap by 0.2 eV on average."}, "notes": ["Whether the gap is direct is judged in the zone of the magnetic cell, which is 4 times as large as the crystal's primitive cell and folds its bands.", "HSE06 with spin–orbit coupling isn't set up here for magnets.", "The remaining notes are on the crystal's structure and ground state.", "r²SCAN can choose the wrong magnetic order, or give one to a crystal that really has none."], "caution": "The crystal's structure or ground state is in some doubt; see the notes after the results.", "structure": {"cell": {"a": 6.609, "c": 3.626}, "sites": [["K", "2c", "1/3", "2/3", 0], ["Gd", "1b", 0, 0, 0.5], ["F", "3f", 0.2299, 0, 0], ["F", "3g", 0.6515, 0, 0.5]], "relaxed_in": "r²SCAN", "starting_structure": "a calculated one from the Alexandria database"}, "values": {"band_gap_eV": 0.61, "gap_type": "indirect", "least_direct_gap_eV": 0.65, "band_gap_with_spin_orbit_eV": null}, "ground_state": {"method": "r²SCAN", "program": "dft", "energy_above_hull_meV_per_atom": 57, "band_gap_eV": 0.09, "magnetic_order": "antiferromagnetic", "kind_of_order_is_decided_in_this_method": false}, "notes_on_the_results": {"notes": ["The remaining notes are on the crystal's structure and ground state.", "Learned potentials relaxed some other structures of this formula and put them higher, and DFT didn't calculate them, so one may still be lower.", "The magnetic order is undecided, since the lowest states are too close to rank with confidence.", "In its magnetic order, a distortion shifts atoms by up to 0.07 Å, which is averaged out in the structure that is given."]}, "run_times": {"this_property": ["HSE06 single point with band energies, 3 runs (36 atoms, 18 k-points, spin-polarised): from 1.7 min (bands at 4 k-points) to 3.4 min (bands at 8 k-points) on 32 vCPUs, summing to 8.0 min.", "PBEsol+U single point, 2 runs (36 atoms, 9 k-points, spin-polarised): 38 to 49 s each on 4 vCPUs (Intel Xeon).", "PBEsol+U search for the lowest filling of the orbitals (36 atoms, 9 k-points, spin-polarised, light settings): 3.4 min on 4 vCPUs (Intel Xeon).", "Together these used 4.6 vCPU-hours."]}}